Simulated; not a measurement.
{"series": "the reactions of one O vacancy (at O167, a vacancy of O) in a stack of amorphous Al₂O₃ on monolayer MoS₂, by the reagent", "what_changes": "the reagent", "about": "These values are gathered from the members' own records, and the series may have further members that aren't given here. A pair of members is compared in the methods that have both. The methods disagree on it if two put it in opposite orders, each by more than any stated margin, and it's otherwise too close to tell if one is within that margin. Signs are counted likewise. A percentage is null where the mean size is within the margin. Agreement between methods doesn't show that they're right.", "quantities": [{"quantity": "the barrier from the start, in eV", "methods_and_checks": [{"for": ["H that leaves"], "about": "Plane-wave PAW DFT, with waves that fade out about a cutoff of 510 eV and end at 561, the one k-point (¼, ¼, ¼) and 0.01 eV of Gaussian smearing. A learned potential proposed each route, and r²SCAN and HSE06 each relaxed its ends and its elastic band, unless a member's note says otherwise. The other hybrids are single points on HSE06's path, and the other functionals on r²SCAN's. Each member has its own lowest route, so the partner atoms can differ, as well as what the series changes. A route has a start and an end. Each is this route's own local minimum, with the reactants or the products side by side, and their lowest form can lie well under it. In this stack r²SCAN has rVV10 and HSE06 has D3(BJ), and the others have no dispersion. Against 10 measured activation energies of H₂'s reaction with dangling bonds and of the H's loss, with zero-point terms, HSE06 was 0.35 eV off on average (16% of their size). That missed our marks, but beat predicting no change between like cases. The others' mean misses were: HISS 0.36 eV (17%), r²SCAN 0.39 eV (18%). At the Si and Ge of a channel, its barriers counted from H₂ in the gas were on average 0.33 eV too low (21%), and its energies to free an H atom 0.48 eV too high (18%). Some of the measured barriers count from H₂ dissolved in the oxide, which could move that first error by 0.1 eV (6%) either way. Those are all in Si, SiGe, SiC or SiO₂, and no other material's, passivant's or step's energy was checked. On amorphous Al₂O₃ on monolayer MoS₂: The disorder of so small a cell leaves a built-in field of about 0.4 V/nm in the film, in HSE06, which shifts its levels with depth."}, {"for": ["H₂"], "about": "Plane-wave PAW DFT, with waves that fade out about a cutoff of 510 eV and end at 561, the one k-point (¼, ¼, ¼) and 0.01 eV of Gaussian smearing. A learned potential proposed each route, and r²SCAN and HSE06 each relaxed its ends and its elastic band, unless a member's note says otherwise. The other hybrids are single points on HSE06's path, and the other functionals on r²SCAN's. Each member has its own lowest route, so the partner atoms can differ, as well as what the series changes. A route has a start and an end. Each is this route's own local minimum, with the reactants or the products side by side, and their lowest form can lie well under it. A site alone was relaxed once from the clean stack's structure, with no search for lower forms. In this stack r²SCAN has rVV10 and HSE06 has D3(BJ), and the others have no dispersion. Against 10 measured activation energies of H₂'s reaction with dangling bonds and of the H's loss, with zero-point terms, HSE06 was 0.35 eV off on average (16% of their size). That missed our marks, but beat predicting no change between like cases. The others' mean misses were: HISS 0.36 eV (17%), r²SCAN 0.39 eV (18%). At the Si and Ge of a channel, its barriers counted from H₂ in the gas were on average 0.33 eV too low (21%), and its energies to free an H atom 0.48 eV too high (18%). Some of the measured barriers count from H₂ dissolved in the oxide, which could move that first error by 0.1 eV (6%) either way. Those are all in Si, SiGe, SiC or SiO₂, and no other material's, passivant's or step's energy was checked. On amorphous Al₂O₃ on monolayer MoS₂: The disorder of so small a cell leaves a built-in field of about 0.4 V/nm in the film, in HSE06, which shifts its levels with depth."}], "members": [{"member": "H that leaves", "note": "The step is H in the O vacancy → the vacancy + H on a nearby anion, in a cell of charge +1. In HSE06 and r²SCAN the program warned that an end may lie above its minimum, which would make the barrier from it too low. In HSE06 and r²SCAN an atom over 5 Å away moves by over 0.4 Å between the ends, so the energies may include a change in the stack itself. In r²SCAN the path dips at least 0.08 eV under its start on that side of the top, so the barrier from that dip is higher.", "HSE06": 2.31, "HISS": 2.52, "r²SCAN": 2.35}, {"member": "H₂", "note": "The step is the O vacancy + H₂ → 2 H on its cations. In HSE06 and r²SCAN an atom over 5 Å away moves by over 0.4 Å between the ends, so the energies may include a change in the stack itself. The two paths differ in whether Al80–O190, Al52–O163 and Al73–O190 change, so some of the functionals' spread may come from that.", "HSE06": 0.55, "HISS": 0.64, "r²SCAN": 0.4, "RPBE": 0.6}], "agreement": {"margin": 0.05, "all methods": {"on_each_member's_sign": {"agree": 2, "disagree": 0}, "on_each_pair's_order": {"agree": 1, "disagree": 0}}, "HISS against HSE06": {"on_each_member's_sign": {"agree": 2, "disagree": 0}, "on_each_pair's_order": {"agree": 1, "disagree": 0}, "mean_difference": 0.15, "mean_absolute_difference_as_percent_of_the_mean_size": 10.5, "mean_absolute_difference_in_changes_between_members_as_percent_of_their_mean_size": 6.8}, "r²SCAN against HSE06": {"on_each_member's_sign": {"agree": 2, "disagree": 0}, "on_each_pair's_order": {"agree": 1, "disagree": 0}, "mean_difference": -0.055, "mean_absolute_difference_as_percent_of_the_mean_size": 6.6, "mean_absolute_difference_in_changes_between_members_as_percent_of_their_mean_size": 10.8}}}, {"quantity": "the reverse barrier, in eV", "methods_and_checks": [{"for": ["H that leaves"], "about": "Plane-wave PAW DFT, with waves that fade out about a cutoff of 510 eV and end at 561, the one k-point (¼, ¼, ¼) and 0.01 eV of Gaussian smearing. A learned potential proposed each route, and r²SCAN and HSE06 each relaxed its ends and its elastic band, unless a member's note says otherwise. The other hybrids are single points on HSE06's path, and the other functionals on r²SCAN's. Each member has its own lowest route, so the partner atoms can differ, as well as what the series changes. A route has a start and an end. Each is this route's own local minimum, with the reactants or the products side by side, and their lowest form can lie well under it. In this stack r²SCAN has rVV10 and HSE06 has D3(BJ), and the others have no dispersion. Against 10 measured activation energies of H₂'s reaction with dangling bonds and of the H's loss, with zero-point terms, HSE06 was 0.35 eV off on average (16% of their size). That missed our marks, but beat predicting no change between like cases. The others' mean misses were: HISS 0.36 eV (17%), r²SCAN 0.39 eV (18%). At the Si and Ge of a channel, its barriers counted from H₂ in the gas were on average 0.33 eV too low (21%), and its energies to free an H atom 0.48 eV too high (18%). Some of the measured barriers count from H₂ dissolved in the oxide, which could move that first error by 0.1 eV (6%) either way. Those are all in Si, SiGe, SiC or SiO₂, and no other material's, passivant's or step's energy was checked. On amorphous Al₂O₃ on monolayer MoS₂: The disorder of so small a cell leaves a built-in field of about 0.4 V/nm in the film, in HSE06, which shifts its levels with depth."}, {"for": ["H₂"], "about": "Plane-wave PAW DFT, with waves that fade out about a cutoff of 510 eV and end at 561, the one k-point (¼, ¼, ¼) and 0.01 eV of Gaussian smearing. A learned potential proposed each route, and r²SCAN and HSE06 each relaxed its ends and its elastic band, unless a member's note says otherwise. The other hybrids are single points on HSE06's path, and the other functionals on r²SCAN's. Each member has its own lowest route, so the partner atoms can differ, as well as what the series changes. A route has a start and an end. Each is this route's own local minimum, with the reactants or the products side by side, and their lowest form can lie well under it. A site alone was relaxed once from the clean stack's structure, with no search for lower forms. In this stack r²SCAN has rVV10 and HSE06 has D3(BJ), and the others have no dispersion. Against 10 measured activation energies of H₂'s reaction with dangling bonds and of the H's loss, with zero-point terms, HSE06 was 0.35 eV off on average (16% of their size). That missed our marks, but beat predicting no change between like cases. The others' mean misses were: HISS 0.36 eV (17%), r²SCAN 0.39 eV (18%). At the Si and Ge of a channel, its barriers counted from H₂ in the gas were on average 0.33 eV too low (21%), and its energies to free an H atom 0.48 eV too high (18%). Some of the measured barriers count from H₂ dissolved in the oxide, which could move that first error by 0.1 eV (6%) either way. Those are all in Si, SiGe, SiC or SiO₂, and no other material's, passivant's or step's energy was checked. On amorphous Al₂O₃ on monolayer MoS₂: The disorder of so small a cell leaves a built-in field of about 0.4 V/nm in the film, in HSE06, which shifts its levels with depth."}], "members": [{"member": "H that leaves", "note": "The step is H in the O vacancy → the vacancy + H on a nearby anion, in a cell of charge +1. In HSE06 and r²SCAN the program warned that an end may lie above its minimum, which would make the barrier from it too low. In HSE06 and r²SCAN an atom over 5 Å away moves by over 0.4 Å between the ends, so the energies may include a change in the stack itself. In r²SCAN the path dips at least 0.08 eV under its start on that side of the top, so the barrier from that dip is higher.", "HSE06": 1.54, "HISS": 1.68, "r²SCAN": 1.34}, {"member": "H₂", "note": "The step is the O vacancy + H₂ → 2 H on its cations. In HSE06 and r²SCAN an atom over 5 Å away moves by over 0.4 Å between the ends, so the energies may include a change in the stack itself. The two paths differ in whether Al80–O190, Al52–O163 and Al73–O190 change, so some of the functionals' spread may come from that.", "HSE06": 1.53, "HISS": 1.76, "r²SCAN": 1.39, "RPBE": 1.28}], "agreement": {"margin": 0.05, "all methods": {"on_each_member's_sign": {"agree": 2, "disagree": 0}, "on_each_pair's_order": {"agree": 0, "disagree": 0, "too_close_to_tell": 1}}, "HISS against HSE06": {"on_each_member's_sign": {"agree": 2, "disagree": 0}, "on_each_pair's_order": {"agree": 0, "disagree": 0, "too_close_to_tell": 1}, "mean_difference": 0.185, "mean_absolute_difference_as_percent_of_the_mean_size": 12.1, "mean_absolute_difference_in_changes_between_members_as_percent_of_their_mean_size": null}, "r²SCAN against HSE06": {"on_each_member's_sign": {"agree": 2, "disagree": 0}, "on_each_pair's_order": {"agree": 0, "disagree": 0, "too_close_to_tell": 1}, "mean_difference": -0.17, "mean_absolute_difference_as_percent_of_the_mean_size": 11.1, "mean_absolute_difference_in_changes_between_members_as_percent_of_their_mean_size": null}}}, {"quantity": "the reaction energy, in eV", "methods_and_checks": [{"for": ["H that leaves"], "about": "Plane-wave PAW DFT, with waves that fade out about a cutoff of 510 eV and end at 561, the one k-point (¼, ¼, ¼) and 0.01 eV of Gaussian smearing. A learned potential proposed each route, and r²SCAN and HSE06 each relaxed its ends and its elastic band, unless a member's note says otherwise. The other hybrids are single points on HSE06's path, and the other functionals on r²SCAN's. Each member has its own lowest route, so the partner atoms can differ, as well as what the series changes. A route has a start and an end. Each is this route's own local minimum, with the reactants or the products side by side, and their lowest form can lie well under it. In this stack r²SCAN has rVV10 and HSE06 has D3(BJ), and the others have no dispersion. Against 10 measured activation energies of H₂'s reaction with dangling bonds and of the H's loss, with zero-point terms, HSE06 was 0.35 eV off on average (16% of their size). That missed our marks, but beat predicting no change between like cases. The others' mean misses were: HISS 0.36 eV (17%), r²SCAN 0.39 eV (18%). At the Si and Ge of a channel, its barriers counted from H₂ in the gas were on average 0.33 eV too low (21%), and its energies to free an H atom 0.48 eV too high (18%). Some of the measured barriers count from H₂ dissolved in the oxide, which could move that first error by 0.1 eV (6%) either way. Those are all in Si, SiGe, SiC or SiO₂, and no other material's, passivant's or step's energy was checked. On amorphous Al₂O₃ on monolayer MoS₂: The disorder of so small a cell leaves a built-in field of about 0.4 V/nm in the film, in HSE06, which shifts its levels with depth."}, {"for": ["H₂"], "about": "Plane-wave PAW DFT, with waves that fade out about a cutoff of 510 eV and end at 561, the one k-point (¼, ¼, ¼) and 0.01 eV of Gaussian smearing. A learned potential proposed each route, and r²SCAN and HSE06 each relaxed its ends and its elastic band, unless a member's note says otherwise. The other hybrids are single points on HSE06's path, and the other functionals on r²SCAN's. Each member has its own lowest route, so the partner atoms can differ, as well as what the series changes. A route has a start and an end. Each is this route's own local minimum, with the reactants or the products side by side, and their lowest form can lie well under it. A site alone was relaxed once from the clean stack's structure, with no search for lower forms. In this stack r²SCAN has rVV10 and HSE06 has D3(BJ), and the others have no dispersion. Against 10 measured activation energies of H₂'s reaction with dangling bonds and of the H's loss, with zero-point terms, HSE06 was 0.35 eV off on average (16% of their size). That missed our marks, but beat predicting no change between like cases. The others' mean misses were: HISS 0.36 eV (17%), r²SCAN 0.39 eV (18%). At the Si and Ge of a channel, its barriers counted from H₂ in the gas were on average 0.33 eV too low (21%), and its energies to free an H atom 0.48 eV too high (18%). Some of the measured barriers count from H₂ dissolved in the oxide, which could move that first error by 0.1 eV (6%) either way. Those are all in Si, SiGe, SiC or SiO₂, and no other material's, passivant's or step's energy was checked. On amorphous Al₂O₃ on monolayer MoS₂: The disorder of so small a cell leaves a built-in field of about 0.4 V/nm in the film, in HSE06, which shifts its levels with depth."}], "members": [{"member": "H that leaves", "note": "The step is H in the O vacancy → the vacancy + H on a nearby anion, in a cell of charge +1. In HSE06 and r²SCAN the program warned that an end may lie above its minimum, which would make the barrier from it too low. In HSE06 and r²SCAN an atom over 5 Å away moves by over 0.4 Å between the ends, so the energies may include a change in the stack itself. In r²SCAN the path dips at least 0.08 eV under its start on that side of the top, so the barrier from that dip is higher.", "HSE06": 0.78, "HISS": 0.85, "r²SCAN": 1.01}, {"member": "H₂", "note": "The step is the O vacancy + H₂ → 2 H on its cations. In HSE06 and r²SCAN an atom over 5 Å away moves by over 0.4 Å between the ends, so the energies may include a change in the stack itself. The two paths differ in whether Al80–O190, Al52–O163 and Al73–O190 change, so some of the functionals' spread may come from that.", "HSE06": -0.98, "HISS": -1.12, "r²SCAN": -1.0, "RPBE": -0.68}], "agreement": {"margin": 0.05, "all methods": {"on_each_member's_sign": {"agree": 2, "disagree": 0}, "on_each_pair's_order": {"agree": 1, "disagree": 0}}, "HISS against HSE06": {"on_each_member's_sign": {"agree": 2, "disagree": 0}, "on_each_pair's_order": {"agree": 1, "disagree": 0}, "mean_difference": -0.035, "mean_absolute_difference_as_percent_of_the_mean_size": 11.9, "mean_absolute_difference_in_changes_between_members_as_percent_of_their_mean_size": 11.9}, "r²SCAN against HSE06": {"on_each_member's_sign": {"agree": 2, "disagree": 0}, "on_each_pair's_order": {"agree": 1, "disagree": 0}, "mean_difference": 0.105, "mean_absolute_difference_as_percent_of_the_mean_size": 14.2, "mean_absolute_difference_in_changes_between_members_as_percent_of_their_mean_size": 14.2}}}]}